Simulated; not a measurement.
{"formula": "Al2RhC4O4Cl7", "space_group": "P-1", "property": "relaxed structure and formation energy", "method": {"name": "r²SCAN+rVV10", "program": "dft", "known_error": "On crystals of molecules or chains in our tests, it missed measured formation enthalpies by 0.07 eV per atom and volumes by 3% on average. Its competing phases and elements may have used any of our builds. Put on one zero, their energies agreed within 0.13 meV per atom in nine of ten, but about one magnetic run in fifty ended in another state."}, "notes": ["The hull is built from a list of measured and predicted phases of these elements, in the same method. Most of those were relaxed by a learned potential and then loosely by DFT, which in a few left the potential's cell as it was.", "In our tests the cohesive energies of 22 transition metals missed by 0.4 eV per atom on average, and a compound carries its elements' errors in proportion.", "The cohesive energy is relative to free atoms, and not to free molecules.", "A label such as Al1 counts that element's sites, in the structure's order.", "Our list of phases has no other structure of this formula, so none was compared.", "In a crystal of molecules, the gap in r²SCAN+rVV10 was typically 35 to 45% narrower than by G₀W₀ in our tests."], "values": {"formation_energy_eV_per_atom": -1.203, "energy_above_hull_meV_per_atom": 217, "cohesive_energy_eV_per_atom": 4.8, "band_gap_eV": 2.3, "gap_is_direct": false, "least_direct_gap_eV": 2.33, "density_g_per_cm3": 2.19, "volume_Å3_per_atom": 21.76, "magnetic_order": "none", "dimensions_of_bonding": 0, "is_polar": false, "nearest_neighbours_Å": {"C–O": 1.13, "Rh–C": 1.95, "Al–Cl": 2.11}, "neighbours": {"Al1 and Al2": "4 Cl at 2.11 to 2.30 Å [AlCl₄ tetrahedron, angles 101 to 115°]", "Rh1 and Rh2": "4 C at 1.95 Å [RhC₄ square]", "C1, C2, C3 and C4": "1 O at 1.13 Å and 1 Rh at 1.95 Å (O–C–Rh 177 to 179°)", "O1, O2, O3 and O4": "1 C at 1.13 Å", "Cl1, Cl3, Cl4, Cl5, Cl6 and Cl7": "1 Al at 2.11 to 2.13 Å", "Cl2": "2 Al at 2.25 and 2.30 Å (113° apart)"}, "shortest_distances_of_other_pairs_Å": {"Al–Rh": 3.71, "Al–Al": 3.78}, "lowest_mixture_of_other_formulas": [{"formula": "AlRhCl6", "space_group": "C2", "share_of_atoms": 0.444, "formation_energy_eV_per_atom": -1.405, "structure_is_from": "OQMD"}, {"formula": "CO2", "space_group": "Pa-3", "share_of_atoms": 0.25, "formation_energy_eV_per_atom": -1.384, "structure_is_from": "the Materials Project"}, {"formula": "C", "share_of_atoms": 0.139}, {"formula": "Al2O3", "space_group": "R-3c", "share_of_atoms": 0.093, "formation_energy_eV_per_atom": -3.369, "structure_is_from": "the Materials Project"}, {"formula": "AlCl3", "space_group": "C2/m", "share_of_atoms": 0.074, "formation_energy_eV_per_atom": -1.856, "structure_is_from": "the Materials Project"}], "energy_above_that_mixture_meV_per_atom": 217}, "measured": ["Measured at an unlisted temperature: a = 9.705 Å, b = 9.800 Å, c = 10.268 Å, α = 76.52°, β = 76.05° and γ = 66.15° (Inorganic Chemistry 42, 3801, 2003; COD 4344288). The relaxed volume is 8.6% smaller. In the measured cell, the relaxed fractional coordinates put every atom within 0.19 Å of its measured place.", "Measured: volume 23.80 Å³/atom (diffraction)."], "structure": {"cell": {"a": 9.487, "b": 9.425, "c": 9.943, "alpha": 78.04, "beta": 76.89, "gamma": 65.81}, "sites": [["Al", "2i", 0.1634, 0.3066, 0.1777], ["Al", "2i", 0.2947, 0.9316, 0.4262], ["Rh", "1a", 0, 0, 0], ["Rh", "1h", 0.5, 0.5, 0.5], ["C", "2i", 0.0631, 0.1509, 0.861], ["C", "2i", 0.2174, 0.8527, 0.98], ["C", "2i", 0.2947, 0.4931, 0.5128], ["C", "2i", 0.4702, 0.4673, 0.7031], ["O", "2i", 0.1002, 0.2365, 0.7789], ["O", "2i", 0.1754, 0.4887, 0.5254], ["O", "2i", 0.3437, 0.7693, 0.9663], ["O", "2i", 0.4486, 0.4473, 0.8203], ["Cl", "2i", 0.0736, 0.6088, 0.8494], ["Cl", "2i", 0.1621, 0.193, 0.4055], ["Cl", "2i", 0.1854, 0.8401, 0.3202], ["Cl", "2i", 0.2492, 0.4816, 0.1773], ["Cl", "2i", 0.255, 0.8618, 0.6438], ["Cl", "2i", 0.3149, 0.1319, 0.0519], ["Cl", "2i", 0.4664, 0.1185, 0.6559]], "relaxed_in": "r²SCAN+rVV10", "before_relaxation": {"source": "a measured one from the Crystallography Open Database", "space_group": "P-1", "cell": {"a": 9.705, "b": 9.8, "c": 10.268, "alpha": 76.52, "beta": 76.05, "gamma": 66.15}, "sites": [["Al", "2i", 0.1694, 0.3038, 0.177], ["Al", "2i", 0.2996, 0.9331, 0.419], ["Rh", "1a", 0, 0, 0], ["Rh", "1h", 0.5, 0.5, 0.5], ["C", "2i", 0.062, 0.146, 0.857], ["C", "2i", 0.209, 0.859, 0.9777], ["C", "2i", 0.301, 0.493, 0.5125], ["C", "2i", 0.465, 0.478, 0.699], ["O", "2i", 0.0953, 0.2287, 0.7751], ["O", "2i", 0.1858, 0.4868, 0.5213], ["O", "2i", 0.332, 0.7779, 0.9651], ["O", "2i", 0.4459, 0.4617, 0.8114], ["Cl", "2i", 0.0608, 0.622, 0.8405], ["Cl", "2i", 0.1807, 0.184, 0.3949], ["Cl", "2i", 0.1893, 0.8489, 0.3221], ["Cl", "2i", 0.2441, 0.4771, 0.1748], ["Cl", "2i", 0.2631, 0.8663, 0.6298], ["Cl", "2i", 0.3136, 0.148, 0.048], ["Cl", "2i", 0.4698, 0.1188, 0.6626]]}}, "notes_on_the_results": {"notes": ["DFT reaches this structure both by itself and after a learned potential has taken the relaxation's first steps. No distortion of lower symmetry was looked for, except any that an order of spins or orbitals brings, so the crystal may be unstable against one.", "Its volume ends 9% smaller than in the measured structure from which it began. The calculation leaves out thermal and zero-point expansion.", "Through its 4 Cl, each Al shares a corner with 1 Al (Al–Cl–Al 113°). That count leaves out Rh, C and O.", "The strongest bonds, judged by their lengths, form separate Al₂Cl₇ and RhC₄O₄ groups, and the shortest contact between those is O–O at 3.06 Å. That joins two of one kind of part, and not parts of different kinds.", "The formation energy is relative to fcc Al, fcc Rh, graphite, O₂ molecules and Cl₂ molecules.", "The relaxed crystal is itself among the listed phases, one from the Materials Project, and the Materials Project or the COD lists a sample in its space group.", "No moments survive from a start with parallel spins.", "The band gap is indirect, from the zone-boundary point k = (0.5, 0.5, 0) to the zone-boundary point k = (0, 0.5, 0.5). The least direct gap lies at the zone-boundary point k = (0, 0.5, 0.5). Here k is in the reciprocal axes of the conventional cell."]}, "run_times": {"relaxation_and_ground_state": ["The learned potential PET-MAD, first guess at the structure, which DFT may not use (36 atoms): 22 s on 4 vCPUs (AMD EPYC).", "r²SCAN+rVV10 single point, 2 runs (36 atoms, 18 k-points, spin-polarised): 33 to 34 s each on 16 vCPUs (Intel Xeon).", "r²SCAN+rVV10 relaxation, 3 runs (36 atoms): from 24 s (8 k-points, 7 steps) to 62 s (18 k-points, 10 steps) on 16 vCPUs (Intel Xeon), summing to 2.0 min.", "r²SCAN+rVV10 single point with band energies, 2 runs (36 atoms, 18 k-points): 38 s (bands at 45 k-points) and 43 s (bands at 70 k-points) on 16 vCPUs (Intel Xeon).", "Together these used 74 vCPU-minutes."]}}